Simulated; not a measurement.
{"formula": "PbBi6PtI12", "space_group": "R-3", "property": "Bader charges", "method": {"name": "r²SCAN+rVV10, with Bader's analysis of the density", "program": "our DFT code", "known_error": "In our tests on over 100 crystals, our DFT code's and VASP's mean charges of an element differed by 0.01 e in the median, and by about 0.3 e at most, in perchlorates, where our DFT code's match a calculation with all the electrons."}, "notes": ["A Bader charge is not an oxidation state: in a salt it's usually smaller, and in an alloy it also counts how the atoms share the space.", "Our own script averages the atoms' charges, and gives any maximum of the density on a bond between two like atoms of a non-metal or metalloid to those atoms.", "The values leave out spin–orbit coupling.", "The remaining notes are on the crystal's structure and ground state.", "The ground state's band edges weren't searched for again with spin–orbit coupling, so its gap with that may be too wide. The ground state's two gaps alone don't show whether spin–orbit coupling has inverted the bands.", "Without spin–orbit coupling, the gap in r²SCAN+rVV10 of a compound of Pb, Bi or Po can be far wider than the real one, as it is in PbTe and Bi₂Te₃.", "With spin–orbit coupling a gap in r²SCAN+rVV10 is usually too narrow, unless the bands are inverted, so it needn't be nearer the real one than the gap without."], "values": {"mean_charges_e": {"Pb": 0.99, "Bi": 0.92, "Pt": -1.26, "I": -0.44}, "mean_basin_volumes_Å3": {"Pb": 26.6, "Bi": 26.6, "Pt": 25.6, "I": 49.0}}, "structure": {"cell": {"a": 15.948, "c": 11.006}, "sites": [["Pb", "3a", 0, 0, 0], ["Bi", "18f", 0.0544, 0.1603, 0.3595], ["Pt", "3b", 0, 0, 0.5], ["I", "18f", 0.0318, 0.6028, 0.1725], ["I", "18f", 0.0616, 0.1866, 0.8299]], "relaxed_in": "r²SCAN+rVV10", "starting_structure": "a calculated one from the Open Quantum Materials Database"}, "ground_state": {"method": "r²SCAN+rVV10", "program": "our DFT code", "energy_above_hull_meV_per_atom": 0, "magnetic_order": "none"}, "run_times": {"this_property": ["Our DFT code, r²SCAN+rVV10 single point with Bader charges (20 atoms, 4×4×4 k-mesh): 36 s on 16 vCPUs (AMD EPYC)."]}}